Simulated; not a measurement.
{"formula": "VRh3Al2", "space_group": "P4/mmm", "property": "magnetic ground state among collinear orders", "method": {"name": "r²SCAN", "program": "dft", "known_error": "On metals of V to Ni other than oxides and halides in our tests, it told rightly whether a magnet has a net moment or is an antiferromagnet in 82 of 96, made strong magnets' net moments 14% too large on average, and gave moments to 13 of 22 that have no magnetic order. Its competing phases and elements may have used any of our builds. Put on one zero, their energies agreed within 0.13 meV per atom in nine of ten, but about one magnetic run in fifty ended in another state."}, "notes": ["The moments are spins alone, and a site's is that within a sphere whose radius is about 0.4 of its atom's shortest bond.", "Plain r²SCAN's moments in the antiferromagnetic metals that we tested were about right where the measured ones are large, but 1 to 2 μB too high where those are about 2 μB or less. Plain r²SCAN also gives moments, small or large, to many metals that have no magnetic order."], "caution": "Some of these results are doubtful; see the notes after them.", "structure": {"cell": {"a": 2.882, "c": 9.668}, "sites": [["V", "1a", 0, 0, 0], ["Rh", "1d", 0.5, 0.5, 0.5], ["Rh", "2h", 0.5, 0.5, 0.1793], ["Al", "2g", 0, 0, 0.3386]], "relaxed_in": "r²SCAN", "starting_structure": "a calculated one from the Alexandria database"}, "values": {"magnetic_order": "antiferromagnetic", "kind_of_order_is_decided_in_this_method": true, "net_moment_μB_per_formula_unit": 0.0, "site_moments_μB": {"V": [1.15, -1.15]}, "list_of_orders": [{"order": "the ground state's order (spins opposed in half of the V–V pairs at 2.88 Å and none at 9.68 Å)", "energy_meV_per_magnetic_atom": -17.4}, {"order": "spins opposed in half of the V–V pairs at 2.88 Å and all at 9.68 Å", "energy_meV_per_magnetic_atom": -16.1}, {"order": "spins opposed in half of the V–V pairs at 2.88 Å and half at 9.68 Å", "energy_meV_per_magnetic_atom": -15.3}, {"order": "spins opposed in 1/4 of the V–V pairs at 2.88 Å and all at 9.68 Å", "energy_meV_per_magnetic_atom": -7.0}, {"order": "parallel spins", "energy_meV_per_magnetic_atom": 0}, {"order": "spins opposed in all of the V–V pairs at 2.88 Å and all at 9.68 Å", "energy_meV_per_magnetic_atom": 23}]}, "ground_state": {"method": "r²SCAN", "program": "dft", "energy_above_hull_meV_per_atom": 24}, "notes_on_the_results": {"notes": ["By their coarse meshes of k-points, the list's energies can be several meV off.", "Spins are opposed in half of the V–V pairs at 2.88 Å and in half at 4.08 Å. The spins form (110) layers 2.0 Å apart, two up and two down.", "This is the lowest state found from 11 collinear starts. The list's distances and energies, per V, are from rougher runs with fewer k-points, on the structure relaxed from parallel spins. With the two compared states relaxed and with the full k-points, this state lies 27 meV per V below parallel spins. The list leaves out further states, from −1.3 up.", "In its magnetic order, a distortion shifts atoms by up to 0.04 Å, which is averaged out in the structure that is given."]}}